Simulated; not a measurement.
{"formula": "LaAu4Sn12", "space_group": "Im-3", "property": "plasma frequency and Fermi velocity", "method": {"name": "r²SCAN", "program": "The DFT code and BoltzTraP2 26.3.1", "known_error": "In our tests on 28 metals, its plasma frequencies missed the measured ones by 13% in the median and were mostly too high, most of all in the magnets Fe and FeSn, at 1.7 and 2.6 times the measured."}, "notes": ["BoltzTraP2 interpolated the bands from 213 irreducible k-points. The sums over the Fermi surface are at 300 K, without spin–orbit coupling. The plasma frequency is Drude's, unscreened. All electrons are taken to have one mean free path λ, which isn't calculated. Correlations that make electrons heavier are left out.", "The remaining notes are on the crystal's structure and ground state.", "r²SCAN puts grey tin, the reference for Sn, about 0.1 eV per atom too far below white tin, the metal (against the real difference in Mehl et al., arXiv:2010.07168). So a metal's formation energy can be about 0.1 eV too high for each Sn atom, as our fit to measured intermetallics also finds, with a wide scatter. That changes its energy above the hull only where elemental Sn is a competing phase."], "values": {"plasma_frequency_eV": 2.74, "rms_fermi_velocity_1e5_m_per_s": 5.11, "resistivity_times_mean_free_path_1e-16_ohm_m2": 37.0}, "structure": {"cell": {"a": 9.604}, "sites": [["La", "2a", 0, 0, 0], ["Au", "8c", 0.25, 0.25, 0.25], ["Sn", "24g", 0, 0.1543, 0.3488]], "relaxed_in": "r²SCAN", "starting_structure": "a calculated one from the Alexandria database"}, "ground_state": {"method": "r²SCAN", "program": "dft", "energy_above_hull_meV_per_atom": 22, "magnetic_order": "none"}, "notes_on_the_results": {"notes": ["On their own k-mesh, these sums have 0.29 states per eV and atom at the Fermi level."]}, "run_times": {"this_property": ["r²SCAN single point with band energies, 7 runs (17 atoms, 5×5×5 k-mesh): from 9 s (bands at 18 k-points) to 86 s (bands at 320 k-points) on 16 vCPUs (Intel Xeon), summing to 5.2 min.", "BoltzTraP2, band interpolation and Boltzmann transport, 4 runs (17 atoms, 10 bands): from 3 s (18 irreducible k-points) to 6 s (76 irreducible k-points) on 4 vCPUs (AMD EPYC), summing to 17 s.", "Together these used 84 vCPU-minutes."]}}